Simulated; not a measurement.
{"formula": "MgNiSn", "space_group": "F-43m", "property": "Mössbauer parameters", "of": {"nucleus": "119Sn"}, "method": {"name": "r²SCAN", "program": "dft", "known_error": "In our tests its isomer shifts missed 27 measured ones by 0.12 mm/s on average, and its splittings were typically a quarter off, and too large for tin(II)."}, "notes": ["The parameters are for atoms at rest. Velocities are for the γ ray of 23.87 keV.", "The isomer shift is against CaSnO₃ or SnO₂, from the density at the nucleus by a straight line that is fitted to the measured shifts of 27 sites. How well it ranks similar crystals hasn't been tested.", "The values leave out spin–orbit coupling."], "caution": "The crystal's structure or ground state is in some doubt; see the notes after the results.", "values": {"sites": {"Sn": {"isomer_shift_mm_per_s": 1.77, "quadrupole_splitting_mm_per_s": 0}}}, "structure": {"cell": {"a": 6.065}, "sites": [["Mg", "4a", 0, 0, 0], ["Ni", "4c", 0.25, 0.25, 0.25], ["Sn", "4b", 0.5, 0.5, 0.5]], "relaxed_in": "r²SCAN", "starting_structure": "a calculated one from the Open Quantum Materials Database"}, "ground_state": {"method": "r²SCAN", "program": "dft", "energy_above_hull_meV_per_atom": 26, "magnetic_order": "none"}, "notes_on_the_results": {"notes": ["By Löwdin's projections, Sn's valence shell holds 1.64 s and 3.44 p electrons. These counts move charge from anions to cations, so they compare only between sites with like neighbours, and to about 0.03 electron. In a few test crystals an s electron was worth about +3.6 mm/s of shift, and a p electron −0.4.", "The remaining notes are on the crystal's structure and ground state.", "The crystal lies 26 meV per atom above another structure of this formula, one from Alexandria in space group Pnma."]}, "run_times": {"this_property": ["r²SCAN single point with electric field gradients, 2 runs (3 atoms): 23 s (19×19×19 k-mesh) and 35 s (26×26×26 k-mesh) on 4 vCPUs (Intel Xeon).", "r²SCAN single point (3 atoms, 16×16×16 k-mesh): 8 s on 4 vCPUs (AMD EPYC).", "Together these used 4.4 vCPU-minutes."]}}